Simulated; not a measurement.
{"formula": "C4H14N2O6S2Zn", "space_group": "C2/c", "property": "refractive index and optical absorption", "method": {"name": "r²SCAN+rVV10 by independent particles, moved to HSE06's gap, without excitons, local fields, phonons or spin–orbit coupling", "program": "dft", "known_error": "In our tests on 54 crystals with direct gaps over 1.2 eV, it missed the refractive index measured below the gap by 3% on average, while Abbe numbers were about a quarter too high, and absorption near the edge was often only half the measured."}, "notes": ["Local fields would lower the index and the absorption most for light polarised perpendicular to its chains.", "The onsets share the error of HSE06's gap. In our tests on 19 crystals other than halides to which it gave over 6 eV, HSE06 missed the measured gap, mostly an edge of absorption, by 0.65 eV on average, and was usually too narrow.", "The remaining notes are on the crystal's structure and ground state.", "The gap in r²SCAN+rVV10 is typically 20 to 30% too narrow, by our tests."], "structure": {"cell": {"a": 16.985, "b": 8.548, "c": 8.12, "beta": 106.96}, "sites": [["N", "8f", 0.1028, 0.1383, 0.129], ["H", "8f", 0.0606, 0.2154, 0.0526], ["H", "8f", 0.0908, 0.133, 0.2475], ["H", "8f", 0.0941, 0.0288, 0.0705], ["H", "8f", 0.1635, 0.3139, 0.9168], ["H", "8f", 0.198, 0.2952, 0.2368], ["H", "8f", 0.1939, 0.1173, 0.9069], ["H", "8f", 0.2295, 0.0993, 0.2281], ["Zn", "4e", 0, 0.5219, 0.25], ["C", "8f", 0.1889, 0.1907, 0.1562], ["C", "8f", 0.2058, 0.2233, 0.9864], ["O", "8f", 0.0214, 0.3374, 0.5766], ["O", "8f", 0.0994, 0.415, 0.379], ["O", "8f", 0.093, 0.1434, 0.4609], ["S", "8f", 0.1039, 0.308, 0.5347]], "relaxed_in": "r²SCAN+rVV10", "starting_structure": "a measured one from the Crystallography Open Database"}, "values": {"refractive_index_at_long_wavelengths": 1.59, "electronic_permittivity": 2.52, "refractive_index_at_589_nm": 1.6, "refractive_index_at_589_nm_by_polarisation": {"at 39° from a": 1.57, "along b": 1.62, "at 22° from c": 1.62}, "birefringence_at_long_wavelengths": 0.046, "birefringence_at_589_nm": 0.048, "abbe_number": 56, "onset_of_direct_absorption_at_1_per_μm_eV": 6.26, "onset_above_band_gap_eV": 0.04, "onset_of_direct_absorption_at_10_per_μm_eV": 6.47, "direct_absorption_at_589_nm_per_μm": 0, "efficiency_of_an_ideal_solar_cell_0.5_μm_thick_by_direct_absorption_percent": 0.0}, "ground_state": {"method": "r²SCAN+rVV10", "program": "dft", "energy_above_hull_meV_per_atom": 144, "magnetic_order": "none"}, "notes_on_the_results": {"notes": ["Every transition is moved up by 1.13 eV, which makes the least direct gap 6.26 eV, as in HSE06. The band gap in HSE06 is 6.23 eV, and without phonons nothing is absorbed between the two.", "The transition across r²SCAN+rVV10's least direct gap, at Γ, is weak: its Kane energy 2|p|²/m is 0.41 eV, as a mean over polarisations. The first transition at that point whose mean Kane energy is 1 eV or more lies 0.75 eV higher.", "Some polarisation reaches 1 per μm at 6.26 eV, and at 6.44 eV all of them do, a spread of 0.18 eV. The first polarisation lies at 43° from c and the last along b, 90° apart.", "Up to 13 eV, the mean ε₂, smoothed, has peaks of 1.5 at 7.4 eV and 1.6 at 8.2 eV."]}, "run_times": {"this_property": ["HSE06 single point with band energies (58 atoms, 12 k-points, bands at 7 k-points): 51 s on 16 vCPUs (AMD EPYC).", "r²SCAN+rVV10 single point with independent-particle optics, 2 runs (58 atoms, 48 k-points): 29 s (1 k-point for the optics, 94 empty bands) and 13 min (138 empty bands) on 16 vCPUs (AMD EPYC).", "Together these used 3.8 vCPU-hours."]}}